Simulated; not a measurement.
{"title": "A matched pair for the selective deposition of HfO₂: HfCp(NMe₂)₃, with no inhibitor, on Cu(111) and on chlorinated HfO₂", "precursor": "HfCp(NMe₂)₃ [(cyclopentadienyl)tris(dimethylamido)hafnium]", "series": ["Selective deposition: each precursor, with no inhibitor, on two surfaces. The first is bare Cu(111), and the second is chlorinated monoclinic HfO₂(-111), with 2.3 terminal Cl and 6.9 bridging Cl per nm²", "Selective deposition: HfCp(NMe₂)₃ [(cyclopentadienyl)tris(dimethylamido)hafnium], with no inhibitor, on two surfaces. The first is bare Cu(111), and the second is each member in turn"], "method": "Plane-wave PAW DFT, on periodic slabs. Learned potentials quenched any glass and proposed the poses and paths, and r²SCAN+rVV10 refined the lowest, so it gives the structures, bond lengths and charges. The other functionals' energies are single points on those structures, with hybrids only where the slab has a gap. A lower pose or path may exist, and only a few sorts of first reaction were searched.", "known_errors": "Such calculations failed our test of whether they predict a measured selectivity. A kinetic rule, which we fixed beforehand, turned their energies into a call of growth on one surface, on the other, or with no selectivity. It was right for 22 of 50 published cases (44%), where always saying “no selectivity” is right for 25. Of the 25 selective cases it got 6 and had 3 backwards, and it called 9 of the other 25 selective. Where all the functionals agreed it was right for 19 of 38. On 24 further cases it got 11, as does that same guess. This tests the slabs, the energies and that rule together, and says nothing of any one energy's accuracy. The simpler comparisons of rates that are given here weren't tested themselves, and neither they nor the methods' agreement should be read as a forecast of whether or where a film grows. Each surface is one small, ideal patch, which is taken to stay as it is. A rate is that of the most reactive site that was found, however scarce, so a face with few such sites can seem as reactive as one with many. Steps, grain boundaries, dirt, later reactions, the precursor's decomposition in the gas and the growth of nuclei are left out, so a ratio of first steps' rates isn't a film's selectivity. This method's transition states missed our check against measurements: r²SCAN+rVV10 put 18 of 19, mostly of small molecules on silicon and metals, lower against the gas than experiments do, and was off by 0.38 eV on average (76% of their mean size, or 3.7 decades in a rate at 250 °C), and rev-vdW-DF2 by 0.30 eV (59%). A second check judged r²SCAN+rVV10's mean errors by pass marks that we fixed beforehand. Its measurements are mostly of small molecules, and its desorptions mostly of weakly bound ones, near 200 K. The 55 free-energy barriers to desorption from metals were 22% off, mostly too high, which passes, but is no better than guessing one value for all (rev-vdW-DF2 was 30% off, mostly too low, and misses). Without Au and Ag r²SCAN+rVV10's error is 32%, which would miss. The 31 on bare oxides and graphite were 18% off, which passes (rev-vdW-DF2 was 29% off, and misses). The 20 prefactors of desorption were 1.5 decades off, mostly too high, which only just passes, but is no better than guessing one value for all. The 16 free-energy barriers to a first reaction on metals were 26% off, mostly too low, which misses (rev-vdW-DF2 was 26% off, mostly too low, and misses). The 14 free-energy barriers to a layer's decomposition on metals were 51% off, mostly too high, which misses, and is no better than guessing one value for all (rev-vdW-DF2 was 50% off, and misses). The worst was four times too high, in a perfect layer that left its fragments no free site, and 3 more layers gave no value. The 10 chances that a precursor reacts at a collision were 4.2 decades off, too high in 8, which misses, and is no better than guessing one value for all (rev-vdW-DF2 was 4.0 decades off, too high in 8, and misses). About half of those references are our estimates from the dose that saturates a face, whereas the calculation is for its best site. The 12 chances that H₂ or CH₄ reacts at a collision with a metal were 1.6 decades off, too high in 12, which passes (rev-vdW-DF2 was 1.0 decades off, too high in 10, and passes). The 43 full layers' densities were 27% off, which misses. On metals the outcome was right for 42 of 43 molecules that react on heating, and 18 of 27 that leave whole, which misses. Another 5 of its slowest cases hadn't ended. No rate was checked for a precursor of Mo, Ru or Hf, on a native oxide, or for any precursor on a layer.", "definitions": "Energies are electronic ones, in eV, with no zero-point term. A binding energy, a top and a reaction energy count from the surface and the molecule apart, and are negative where they lie lower. A reaction's top is its highest saddle, or what stands in for one, and its products may lie higher still. Its barrier is that top above the whole molecule's bound state, as it's given. No barrier was searched between that state and the gas or a path's start, so the desorption barrier is taken as the binding's size. A reaction's values are those of the site where its path was followed, and its product may lie lower at another. A table of the fastest reaction's rates takes each method's own fastest at each temperature. A star marks what is bound to the surface, and ·H a molecule or ligand that has taken up a hydrogen.", "rates": {"about": "Rates are by transition-state theory, from each named method's energies on r²SCAN+rVV10's structures, with a value for each temperature. The spread is the range of the methods' logarithms. rev-vdW-DF2 and optB88-vdW are close kin, so their agreement shows little. Gases are ideal, with their translation, rigid rotation, symmetry number and spin. Calculated vibrations are r²SCAN+rVV10's harmonic ones, of the whole molecule and of the surface's light atoms that it engages. A small imaginary one counts as real, and any under 50 cm⁻¹ is raised to that. Estimated vibrations come from a rule of ours, which turns a gas's rigid motions into soft vibrations and is fitted to calculated ones, so their prefactors are only typical ones. On 919 calculated states, most of them outside that fit, it misses the free energy's thermal part by 12% on average (about 13-fold in a rate at 280 °C), and by far more with bulky ligands, so it's shifted to match a like calculated state where there is one. Every site is taken to cover 0.2 nm², to match the calculated one, to ignore its neighbours and to trap each molecule that strikes it while it's empty. Desorption follows from that by detailed balance. “At once” marks a constant over kT/h, about 10¹³ s⁻¹, where this theory fails and no spread is given. A reaction's rate is how fast an unreacted site is converted for good, if that were its only reaction. A product can fall back until its by-product leaves, or until a further step uses it up, which is assumed to take a second. Only the time that a site spends unreacted is counted, so a rate can exceed that step's. An H atom that splits off an arriving molecule on a metal is assumed not to return. The rate includes the wait for a molecule, so it can't exceed the collisions, and methods that all reach that limit may still differ on the barrier. Tunnelling, other conformers and a weakly bound molecule's free gliding are left out, so the spread isn't the whole error. These are single steps on an ideal face, and not rates of growth.", "celsius": [150, 250, 350], "pressures_Pa": {"precursor": 10}}, "surfaces": {"Cu(111)": {"is": "bare Cu(111)", "work_function_eV": {"r²SCAN+rVV10": 4.93}}, "chlorinated HfO₂": {"is": "chlorinated monoclinic HfO₂(-111), with 2.3 terminal Cl and 6.9 bridging Cl per nm²", "note": "Its Cl are crowded, as close as about 3 Å, so taking one off also releases strain.", "slab's_band_edges_from_the_vacuum_eV": {"r²SCAN+rVV10": {"highest_filled": -7.85, "lowest_empty": -4.2}, "HSE06-D3(BJ)": {"highest_filled": -8.45, "lowest_empty": -3.81}}}}, "precursor_on_the_clean_surfaces": {"Cu(111)": {"cell": "0.88 nm², 64 atoms before the gas, 4×4 k-points and 510 eV", "doubts": ["Some of these results are doubtful; see the notes after them."], "whole_molecule": {"held_by": "3 bonds between its N and the face's Cu and 3 bonds between its Hf and the face's Cu", "shortest_distances_Å": {"its N to the face's Cu": 2.24, "its Hf to the face's Cu": 3.09}, "its_most_stretched_bond": "Hf–N, by 4%", "bader_charge_of_the_bound_molecule_e": 0.0, "binding_energy_eV": {"r²SCAN+rVV10": -1.37, "rev-vdW-DF2": -0.8, "optB88-vdW": -1.01, "spread": "0.57 eV (42%)"}, "vibrations": "calculated", "desorption": {"log10_prefactor_per_second_at_250_C": 21.4, "log10_rate_constant_per_second": {"r²SCAN+rVV10": [5.9, 8.9, 10.8], "rev-vdW-DF2": [12.6, "at once", "at once"], "optB88-vdW": [10.1, 12.3, "at once"], "spread": [6.7, null, null]}}}, "fastest_reaction_by_r²SCAN+rVV10_at_250_C": {"equation": "HfCp(NMe₂)₃ → C₁₁H₂₂HfN₃* + H*, by C–H scission", "doubts": ["Some of these results are doubtful; see the notes after them."], "sort": "scission of one of its C–H bonds", "lengths_at_its_top_Å": {"C–H, parting": 1.83}, "bader_charge_of_the_gas's_atoms_at_its_end_e": 0.03, "barrier_eV": {"r²SCAN+rVV10": 0.72, "rev-vdW-DF2": 0.46, "optB88-vdW": 0.47, "spread": "0.26 eV (36%)"}, "top_eV": {"r²SCAN+rVV10": -0.64, "rev-vdW-DF2": -0.34, "optB88-vdW": -0.53, "spread": "0.30 eV (47%)"}, "reaction_energy_eV": {"r²SCAN+rVV10": -0.87, "rev-vdW-DF2": -0.5, "optB88-vdW": -0.7, "spread": "0.37 eV (43%)"}, "vibrations": "calculated", "log10_prefactor_per_second_at_250_C": 15.0, "notes_on_the_results": {"doubts": ["By r²SCAN+rVV10 at 250 °C its H could return within a second, so its rate holds only if that H is carried off."]}}, "log10_rate_of_the_fastest_reaction_per_site_per_second": {"r²SCAN+rVV10": [4.1, 3.9, 3.3], "rev-vdW-DF2": [2.5, 1.6, 0.9], "optB88-vdW": [4.0, 3.3, 2.5], "spread": [1.6, 2.3, 2.4]}, "other_reactions": [{"equation": "HfCp(NMe₂)₃ → Hf(C₅H₅)(NMe₂)₂* + NMe₂*", "doubts": ["Some of these results are doubtful; see the notes after them."], "r²SCAN+rVV10": {"top_eV": -0.77, "reaction_energy_eV": -1.3}, "notes_on_the_results": {"doubts": ["At 250 °C its product mostly falls back.", "On its path the molecule comes near its periodic image, so the values include that contact."]}}, {"equation": "HfCp(NMe₂)₃ → Hf(NMe₂)₃* + C₅H₅*", "doubts": ["Some of these results are doubtful; see the notes after them."], "r²SCAN+rVV10": {"top_eV": -0.23, "reaction_energy_eV": -1.75}, "notes_on_the_results": {"doubts": ["Another proposed path, which might be lower, came to nothing in DFT.", "On its path the molecule comes near its periodic image, so the values include that contact.", "Its reaction energy is that of a lower form of the product, to which no way was calculated."]}}], "notes_on_the_results": {"doubts": ["The bound molecule comes within 2.3 Å of its periodic image, so its energy includes that contact."]}}, "chlorinated HfO₂": {"cell": "1.31 nm², 120 atoms before the gas, 1×1 k-points and 540 eV", "whole_molecule": {"held_by": "no bond or hydrogen bond, going by distances", "shortest_distances_Å": {"its H to the face's Cl": 2.79}, "bader_charge_of_the_bound_molecule_e": 0.04, "binding_energy_eV": {"r²SCAN+rVV10": -0.75, "rev-vdW-DF2": -0.66, "optB88-vdW": -0.94, "HSE06-D3(BJ)": -0.93, "spread": "0.28 eV (37%)"}, "vibrations": "calculated", "desorption": {"log10_prefactor_per_second_at_250_C": 18.9, "log10_rate_constant_per_second": {"r²SCAN+rVV10": [11.4, 12.9, "at once"], "rev-vdW-DF2": [12.4, "at once", "at once"], "optB88-vdW": [9.0, 10.9, 12.2], "HSE06-D3(BJ)": [9.2, 11.0, 12.3], "spread": [3.4, null, null]}}}, "fastest_reaction_by_r²SCAN+rVV10_at_250_C": {"equation": "Cl* + HfCp(NMe₂)₃ → NMe₂* + Hf(C₅H₅)Cl(NMe₂)₂", "sort": "a swap of its NMe₂ for the face's Cl", "lengths_at_its_top_Å": {"Hf–N, parting": 2.2, "Hf–Cl, forming": 3.51, "N–Hf, forming": 3.04}, "barrier_eV": {"r²SCAN+rVV10": 1.93, "rev-vdW-DF2": 1.88, "optB88-vdW": 1.86, "HSE06-D3(BJ)": 2.05, "spread": "0.19 eV (10%)"}, "top_eV": {"r²SCAN+rVV10": 1.19, "rev-vdW-DF2": 1.22, "optB88-vdW": 0.92, "HSE06-D3(BJ)": 1.12, "spread": "0.30 eV (25%)"}, "reaction_energy_with_the_by_product_in_the_gas_eV": {"r²SCAN+rVV10": 0.01, "rev-vdW-DF2": 0.03, "optB88-vdW": 0.0, "HSE06-D3(BJ)": 0.02, "spread": "0.03 eV"}, "desorption_barrier_of_the_by_product_eV": {"r²SCAN+rVV10": 0.72, "rev-vdW-DF2": 0.65, "optB88-vdW": 0.91, "HSE06-D3(BJ)": 0.91, "spread": "0.26 eV (36%)"}, "vibrations": "calculated", "log10_prefactor_per_second_at_250_C": 10.9}, "log10_rate_of_the_fastest_reaction_per_site_per_second": {"r²SCAN+rVV10": [-19.4, -16.5, -14.5], "rev-vdW-DF2": [-19.9, -16.9, -14.8], "optB88-vdW": [-16.2, -13.9, -12.3], "HSE06-D3(BJ)": [-18.6, -15.9, -14.0], "spread": [3.7, 3.0, 2.5]}}}, "comparison": {"about": "These are calculated steps on ideal slabs, and no forecast of whether or where a film grows, even where the methods agree. A rule that we built on such steps called 22 of 50 published cases of selective deposition rightly (44%), where always saying “no selectivity” gets 25. What follows comes from the same states as the rates above. The precursor's uptake is how often an empty site gains it for at least a second. Where the bound molecule stays that long, every collision is assumed to count, less any that a calculated saddle before that state turns back. Otherwise it's the collisions times the chance of its likeliest reaction that leaves its central atom there. It has a range where a product can fall back or carry that atom off, or where the whole molecule, if it ignored its neighbours, would fill most sites but leaves within a second, as the further step that uses that state up takes a second or no time. Where r²SCAN+rVV10 has a by-product leave within that second, its calculated exit is the further step, and gives no range.", "at_250_C": "By r²SCAN+rVV10, on Cu(111) the precursor is taken up by reacting (HfCp(NMe₂)₃ → C₁₁H₂₂HfN₃* + H*, by C–H scission), at about 10^4 s⁻¹. On Cu(111) that holds only if the H that it loses doesn't return, which is unlikely unless it reacts further, as the step is uphill in free energy even with that H gone as H₂. On chlorinated HfO₂ the precursor soon desorbs, and has no reaction, as far as our few DFT runs show, that leaves its central atom there."}, "run_times": {"about": "Measured hours of all the calculations that this pair draws on, most of which other records share. A card is a GPU.", "programs": ["dft", "dft", "PET-MAD-S 1.6.0", "dft-python", "simple-dftd3 1.7"], "r²SCAN+rVV10": {"core_hours": 999.66}, "rev-vdW-DF2": {"core_hours": 49.29}, "optB88-vdW": {"core_hours": 44.84}, "HSE06-D3(BJ)": {"core_hours": 40.64}, "searches, and other runs": {"core_hours": 244.58, "card_hours": 0.06}}}